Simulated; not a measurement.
{"formula": "KTl3Co2Cl8", "space_group": "P-3m1", "property": "magnetic ground state among collinear orders", "method": {"name": "r²SCAN+U+rVV10 (U = 2.3 eV on Co)", "program": "dft", "known_error": "On oxides and halides with a U in our tests, it told rightly whether a magnet has a net moment or is an antiferromagnet in 158 of 184, missed measured ordered moments by 0.3 μB on average, and gave an order to 10 of 11 that really have none. Its competing phases and elements may have used any of our builds. Put on one zero, their energies agreed within 0.13 meV per atom in nine of ten, but about one magnetic run in fifty ended in another state."}, "notes": ["The moments are spins alone, and a site's is that within a sphere whose radius is about 0.4 of its atom's shortest bond.", "A label such as Cl1 counts that element's sites, in the structure's order.", "The values with spin–orbit coupling rest on a further run, with no atom moved and the spins started along c. All the others leave it out.", "In our tests on five chlorides and bromides, the gap in r²SCAN with a U was up to 1.5 eV too narrow."], "caution": "Some of these results are doubtful; see the notes after them.", "values": {"magnetic_order": "antiferromagnetic", "kind_of_order_is_decided_in_this_method": true, "net_moment_μB_per_formula_unit": 0.0, "site_moments_μB": {"Co": [2.57, -2.57], "Cl1": [0.04, -0.04], "Cl2": [0.05, -0.05]}, "with_spin_orbit": {"sizes_of_spin_moments_μB": {"Co": 2.57}}, "without_it_on_the_same_k_points": {"sizes_of_spin_moments_μB": {"Co": 2.57}}, "list_of_orders": [{"order": "the ground state's order (spins opposed in 1/3 of the Co–Co pairs at 5.38 Å and 1/3 at 7.22 Å)", "energy_meV_per_magnetic_atom": -0.8}, {"order": "spins opposed in 2/3 of the Co–Co pairs at 5.38 Å and 1/3 at 7.22 Å", "energy_meV_per_magnetic_atom": -0.8}, {"order": "spins opposed in 2/3 of the Co–Co pairs at 5.38 Å and 2/3 at 7.22 Å", "energy_meV_per_magnetic_atom": -0.8}, {"order": "spins opposed in 1/3 of the Co–Co pairs at 5.38 Å and 2/3 at 7.22 Å", "energy_meV_per_magnetic_atom": -0.6}, {"order": "spins opposed in all of the Co–Co pairs at 5.38 Å and all at 7.22 Å", "energy_meV_per_magnetic_atom": -0.3}, {"order": "parallel spins", "energy_meV_per_magnetic_atom": 0}]}, "structure": {"cell": {"a": 7.148, "c": 9.374}, "sites": [["K", "1a", 0, 0, 0], ["Tl", "1b", 0, 0, 0.5], ["Tl", "2d", "1/3", "2/3", 0.1426], ["Co", "2d", "1/3", "2/3", 0.6838], ["Cl", "2d", "1/3", "2/3", 0.444], ["Cl", "6i", 0.1664, 0.8336, 0.7794]], "relaxed_in": "r²SCAN+U+rVV10 (U = 2.3 eV on Co)", "starting_structure": "a calculated one from the Alexandria database"}, "ground_state": {"method": "r²SCAN+U+rVV10", "program": "dft", "energy_above_hull_meV_per_atom": 78}, "notes_on_the_results": {"notes": ["By their coarse meshes of k-points, the list's energies can be several meV off.", "The lowest orders that were compared lie within 1 meV per magnetic atom of each other, so in this method the crystal would order only below about 10 K, if at all, unless other pairs of spins couple more strongly.", "The crystal's relaxation moved far from the starting structure.", "Spins are opposed in 1/3 of the Co–Co pairs at 5.38 Å and in 2/3 at 7.15 Å. The spins form (100) layers 2.1 to 4.1 Å apart, two up and two down.", "This is the lowest state found from nine collinear starts. The list's distances and energies, per Co, are from rougher runs with fewer k-points, on the structure relaxed from parallel spins. With the full k-points, and relaxed only where that promised a gain, this state lies 0.8 meV per Co below parallel spins. Relaxing this order promised next to no gain, so its structure is the one to which the parallel start relaxed. The list leaves out further states, from −0.1 up.", "The electrons with a U may settle in several states, and this is the lowest that a search found in this cell."]}}